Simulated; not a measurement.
{"formula": "Cs2(H3PO4)(SeO4)", "space_group": "P2_1/c", "property": "band gap under pressure", "method": {"name": "r²SCAN, from cells of slightly less and more volume with the shape and atoms relaxed, at 0 K", "program": "dft", "known_error": "In our tests of r²SCAN on nine mostly stiff crystals without moments, the gap's dE/d ln V was on average 1.0 eV from the measured one and its dE/dP 7 meV per GPa, though a soft crystal's error per GPa can be many times that."}, "notes": ["The remaining notes are on the crystal's structure and ground state.", "The gap in r²SCAN is typically 20 to 30% too narrow, by our tests."], "structure": {"cell": {"a": 12.243, "b": 7.906, "c": 10.163, "beta": 90.7}, "sites": [["Cs", "4e", 0.0567, 0.1581, 0.3288], ["Cs", "4e", 0.4446, 0.6574, 0.6778], ["H", "4e", 0.1899, 0.0531, 0.0681], ["H", "4e", 0.2354, 0.5098, 0.2678], ["H", "4e", 0.298, 0.626, 0.928], ["P", "4e", 0.1751, 0.6675, 0.4346], ["Se", "4e", 0.3192, 0.1592, 0.5633], ["O", "4e", 0.0863, 0.7058, 0.9244], ["O", "4e", 0.1705, 0.5719, 0.5702], ["O", "4e", 0.1685, 0.5266, 0.3263], ["O", "4e", 0.1996, 0.2471, 0.0804], ["O", "4e", 0.2928, 0.7444, 0.4236], ["O", "4e", 0.3206, 0.061, 0.4193], ["O", "4e", 0.3336, 0.0159, 0.6815], ["O", "4e", 0.4191, 0.2043, 0.0721]], "relaxed_in": "r²SCAN", "starting_structure": "a calculated one from the Materials Project"}, "values": {"gap_slope_with_pressure_meV_per_GPa": 102, "gap_slope_with_log_volume_eV": -2.06, "least_direct_gap_slope_with_log_volume_eV": -2.01, "hydrostatic_bulk_modulus_GPa": 20.2}, "ground_state": {"method": "r²SCAN", "program": "dft", "energy_above_hull_meV_per_atom": 0, "band_gap_eV": 5.24, "magnetic_order": "none"}, "notes_on_the_results": {"notes": ["With 2% less and more volume (steps of 0.02 in ln V), and the shape and atoms relaxed, the pressure changes by +0.42 and −0.39 GPa, which is a bulk modulus of 20.2 GPa. Each 1% of volume changes a by 0.51%, b by 0.28% and c by 0.21%, and the angles too.", "The r²SCAN gap changes by +41 meV when squeezed and by −41 meV when stretched, so dE/d ln V is −2.06 eV and dE/dP is 102.0 meV per GPa.", "The least direct gap changes by +39 meV when squeezed and by −41 meV when stretched, so its dE/d ln V is −2.01 eV and its dE/dP is 99.4 meV per GPa."]}, "run_times": {"this_property": ["r²SCAN relaxation in a fixed cell, 7 runs (60 atoms, 48 k-points): from 65 s (6 steps) to 3.2 min (8 steps) on 16 vCPUs (Intel Xeon), summing to 14 min.", "r²SCAN single point with band energies, 3 runs (60 atoms, 12 k-points, bands at 36 k-points): 33 to 38 s each on 16 vCPUs (Intel Xeon), summing to 1.8 min.", "Together these used 4.2 vCPU-hours."]}}